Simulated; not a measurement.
{"formula": "Sc5Mg", "space_group": "P4/mmm", "property": "magnetic ground state among collinear orders", "method": {"name": "r²SCAN", "program": "dft", "known_error": "On metals with no moment on V to Ni or in an f shell in our tests, it told rightly whether a magnet has a net moment or is an antiferromagnet in 4 of 7, gave moments to 7 of 18 that have no magnetic order, and made weak magnets' moments several times too large. Its competing phases and elements may have used any of our builds. Put on one zero, their energies agreed within 0.13 meV per atom in nine of ten, but about one magnetic run in fifty ended in another state."}, "notes": ["The moments are spins alone, and a site's is that within a sphere whose radius is about 0.4 of its atom's shortest bond.", "A label such as Sc1 counts that element's sites, in the structure's order.", "The polarisation is averaged over about 0.1 eV.", "r²SCAN can give a metal moments that are too large, or that the real one lacks, and can choose the wrong order."], "caution": "Some of these results are doubtful; see the notes after them.", "structure": {"cell": {"a": 3.343, "c": 13.288}, "sites": [["Sc", "1a", 0, 0, 0], ["Sc", "2g", 0, 0, 0.3368], ["Sc", "2h", 0.5, 0.5, 0.1708], ["Mg", "1d", 0.5, 0.5, 0.5]], "relaxed_in": "r²SCAN", "starting_structure": "a calculated one from the Alexandria database"}, "values": {"magnetic_order": "ferrimagnetic", "kind_of_order_is_decided_in_this_method": false, "net_moment_μB_per_formula_unit": 1.71, "magnetisation_T": 0.13, "site_moments_μB": {"Sc1": 0.63, "Sc2": [0.42, -0.48], "Sc3": [0.58, -0.01]}, "spin_polarisation_at_fermi_level_percent": 16, "list_of_orders": [{"order": "the ground state's order (spins opposed in all of the Sc2–Sc2 pairs at 4.34 Å and half of the Sc1–Sc2 pairs at 4.48 Å)", "energy_meV_per_magnetic_atom": -21}, {"order": "spins opposed in all of the Sc2–Sc2 pairs at 4.34 Å and all of the Sc1–Sc2 pairs at 4.48 Å (0.5 μB on only 3/5 of the Sc)", "energy_meV_per_magnetic_atom": -19.0}, {"order": "spins opposed in none of the Sc2–Sc2 pairs at 4.34 Å and all of the Sc1–Sc2 pairs at 4.48 Å (0.5 μB on only 3/5 of the Sc)", "energy_meV_per_magnetic_atom": -17.6}, {"order": "parallel spins (0.4 μB on only 4/5 of the Sc)", "energy_meV_per_magnetic_atom": 0}]}, "ground_state": {"method": "r²SCAN", "program": "dft", "energy_above_hull_meV_per_atom": 32}, "notes_on_the_results": {"notes": ["By their coarse meshes of k-points, the list's energies can be several meV off.", "The magnetic order is undecided, since the lowest states are too close to rank with confidence. One of them has opposed spins and no net moment, and the values are for another. Spins are parallel out to 3.34 Å, and opposed in all of the Sc2–Sc2 pairs at 4.34 Å and in half of the Sc1–Sc2 pairs at 4.48 Å.", "This is the lowest state found from 40 collinear starts. The list's distances and energies, per magnetic atom, are from rougher runs with fewer k-points, on one structure close to the final one. With the two compared states relaxed and with the full k-points, this state lies 6.2 meV per magnetic atom below parallel spins. The atoms that count as magnetic here are 4/5 of the Sc.", "In its magnetic order, a distortion shifts atoms by up to 0.07 Å, which is averaged out in the structure that is given."]}}